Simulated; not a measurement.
{"formula": "Na2Ca2(CO3)3", "space_group": "Amm2", "property": "Seebeck coefficient against doping and temperature", "of": {"carriers": "electrons"}, "method": {"name": "Boltzmann equation at a constant relaxation time, on HSE06's bands with spin–orbit coupling, as our own script fitted them to its levels and r²SCAN's", "program": "The DFT code and BoltzTraP2 26.3.1", "known_error": "In our only tests with gaps over 1 eV in r²SCAN, on three oxides and TiCoSb, whose gaps reach 2.2 eV, it fell short of all 14 measured coefficients, typically by a third."}, "notes": ["BoltzTraP2 interpolated the bands from 94 k-points that symmetry leaves distinct, and misses further points near the edges by about 1 meV.", "Each mass is that of one parabolic band with as many electrons and the same conductivity or Seebeck coefficient.", "The values without an axis are for grains of all orientations side by side.", "While one sign of carrier conducts, the coefficient depends on how the relaxation time changes with energy, and not on its length. The second set of values has scattering in proportion to the density of states, which in doped crystals missed measurements by more, nearly always falling short, and sometimes had the wrong sign.", "The highest power factor is sought among the dopings of 10¹⁷ to 10²¹ per cm³ that give the coefficient the carriers' own sign, and leave the Fermi level within 0.5 eV of the gap.", "Doping only moves the Fermi level in the static crystal's bands, which is crude at 10²¹ per cm³. Phonon drag and polarons are left out, and whether the crystal can be so doped or so heated isn't calculated.", "The remaining notes are on the crystal's structure and ground state.", "The gap in r²SCAN is typically 20 to 30% too narrow, by our tests."], "values": {"net_doping_per_cm3": [1e+18, 1e+19, 1e+20, 1e+21], "seebeck_coefficient_microvolt_per_K": {"300 K": [-453, -259, -95, -21], "600 K": [-543, -346, -162, -42], "900 K": [-596, -399, -209, -62]}, "seebeck_coefficient_with_scattering_by_density_of_states_microvolt_per_K": {"300 K": [-404, -214, -63, 6], "600 K": [-492, -296, -118, 8], "900 K": [-542, -345, -156, -1]}, "seebeck_coefficient_by_axis_microvolt_per_K": {"a": {"300 K": [-453, -258, -93, -12], "600 K": [-540, -343, -158, -24], "900 K": [-589, -392, -201, -44]}, "b": {"300 K": [-453, -259, -96, -26], "600 K": [-545, -348, -165, -49], "900 K": [-601, -403, -214, -68]}, "c": {"300 K": [-453, -259, -95, -22], "600 K": [-543, -347, -163, -46], "900 K": [-598, -400, -210, -68]}}, "conductivity_over_relaxation_time_1e18_per_ohm_m_s": {"300 K": [0.038, 0.38, 3.6, 28], "600 K": [0.036, 0.36, 3.5, 26], "900 K": [0.034, 0.34, 3.3, 23]}, "conductivity_over_relaxation_time_by_axis_1e18_per_ohm_m_s": {"a": {"300 K": [0.036, 0.36, 3.5, 23], "600 K": [0.034, 0.34, 3.3, 21], "900 K": [0.032, 0.32, 3.0, 18]}, "b": {"300 K": [0.039, 0.39, 3.8, 32], "600 K": [0.037, 0.37, 3.7, 30], "900 K": [0.036, 0.36, 3.5, 27]}, "c": {"300 K": [0.038, 0.38, 3.7, 28], "600 K": [0.037, 0.37, 3.6, 27], "900 K": [0.035, 0.34, 3.4, 24]}}, "fermi_level_above_the_conduction_band_bottom_eV": {"300 K": [-0.07, -0.01, 0.1, 0.43], "600 K": [-0.2, -0.08, 0.08, 0.41], "900 K": [-0.35, -0.17, 0.04, 0.38]}, "conductivity_mass_in_electron_masses": {"300 K": [0.75, 0.75, 0.77, 1.0], "600 K": [0.78, 0.78, 0.8, 1.1], "900 K": [0.83, 0.83, 0.86, 1.2]}, "seebeck_mass_in_electron_masses": {"300 K": [0.73, 0.73, 0.73, 0.69], "600 K": [0.73, 0.73, 0.74, 0.7], "900 K": [0.74, 0.74, 0.74, 0.7]}, "highest_power_factor_over_relaxation_time_1e10_W_per_m_K2_s": {"300 K": 3.5, "600 K": 9.4, "900 K": 16}, "doping_at_that_power_factor_per_cm3": {"300 K": 5e+19, "600 K": 1e+20, "900 K": 2e+20}, "seebeck_coefficient_at_that_power_factor_microvolt_per_K": {"300 K": -137, "600 K": -136, "900 K": -149}, "gap_of_these_bands_eV": 6.66}, "structure": {"cell": {"a": 4.945, "b": 11.005, "c": 7.072}, "sites": [["Na", "2a", 0, 0, 0], ["Na", "2b", 0.5, 0, 0.3114], ["Ca", "4d", 0, 0.2162, 0.3846], ["C", "2a", 0, 0, 0.6123], ["C", "4e", 0.5, 0.2051, 0.0576], ["O", "2a", 0, 0, 0.4273], ["O", "4d", 0, 0.1018, 0.6992], ["O", "4e", 0.5, 0.1957, 0.4636], ["O", "8f", 0.2735, 0.1547, 0.1023]], "relaxed_in": "r²SCAN", "starting_structure": "a measured one from the Crystallography Open Database"}, "ground_state": {"method": "r²SCAN", "program": "dft", "energy_above_hull_meV_per_atom": 0, "magnetic_order": "none"}, "notes_on_the_results": {"notes": ["The bands are r²SCAN's, corrected by a fit to HSE06's own levels at 42 k-points. Near the edges the fit misses a point that is left out of it by about 2 meV, on average.", "The bands have a gap of 6.66 eV, against a gap of 5.44 eV in r²SCAN with spin–orbit coupling.", "Within 0.3 eV of their bottom, the conduction bands have minima at Γ (one valley)."]}, "run_times": {"this_property": ["r²SCAN+SOC single point with band energies, 4 runs (16 atoms, 48 k-points): from 10 s (bands at 12 k-points) to 33 s (bands at 73 k-points) on 16 vCPUs (AMD EPYC), summing to 71 s.", "Gaussian-process model of a hybrid's correction to the bands, 3 runs: 1 to 2 s each on 4 vCPUs (AMD EPYC), summing to 5 s.", "HSE06+SOC single point with band energies, 2 runs (16 atoms, 36 k-points, light settings): 1.8 min (bands at 12 k-points) and 2.4 min (bands at 18 k-points) on 16 vCPUs (AMD EPYC).", "BoltzTraP2, band interpolation and Boltzmann transport (16 atoms, 16 bands, 94 irreducible k-points): 4 s on 4 vCPUs (AMD EPYC).", "BoltzTraP2, band interpolation and search for valleys (16 atoms, 16 bands, 94 irreducible k-points): 2 s on 4 vCPUs (AMD EPYC).", "Together these used 86 vCPU-minutes."]}}